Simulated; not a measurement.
{"formula": "W2CrFe3", "space_group": "R-3m", "property": "magnetic ground state among collinear orders", "method": {"name": "r²SCAN", "program": "dft", "known_error": "On metals of V to Ni other than oxides and halides in our tests, it told rightly whether a magnet has a net moment or is an antiferromagnet in 82 of 96, made strong magnets' net moments 14% too large on average, and gave moments to 13 of 22 that have no magnetic order. Its competing phases and elements may have used any of our builds. Put on one zero, their energies agreed within 0.13 meV per atom in nine of ten, but about one magnetic run in fifty ended in another state."}, "notes": ["The moments are spins alone, and a site's is that within a sphere whose radius is about 0.4 of its atom's shortest bond.", "The values with spin–orbit coupling rest on a further run, with no atom moved and the spins started along c. All the others leave it out.", "r²SCAN puts the magnetic metals Cr, Fe and Co too low in energy beside many of their compounds, so one that has been made can seem unstable, most of all where that element is among its competing phases.", "Plain r²SCAN's moments in the antiferromagnetic metals that we tested were about right where the measured ones are large, but 1 to 2 μB too high where those are about 2 μB or less. Plain r²SCAN also gives moments, small or large, to many metals that have no magnetic order."], "caution": "Some of these results are doubtful; see the notes after them.", "values": {"magnetic_order": "antiferromagnetic", "kind_of_order_is_decided_in_this_method": true, "net_moment_μB_per_formula_unit": 0.0, "site_moments_μB": {"W": [0.08, -0.08], "Fe": [2.24, -2.24]}, "with_spin_orbit": {"sizes_of_spin_moments_μB": {"Fe": 2.24}}, "without_it_on_the_same_k_points": {"sizes_of_spin_moments_μB": {"Fe": 2.23}}, "list_of_orders": [{"order": "the ground state's order (spins opposed in none of the Fe–Fe pairs at 2.39 Å and half at 4.13 Å)", "energy_meV_per_magnetic_atom": -10.6}, {"order": "Cr opposed to Fe (spins opposed in all of the Cr–Fe pairs at 2.38 Å, none of the Fe–Fe pairs at 2.39 Å and none at 4.13 Å) (1.7 μB on Cr)", "energy_meV_per_magnetic_atom": 0}, {"order": "spins opposed in 1/6 of the Cr–Fe pairs at 2.38 Å, 1/3 of the Fe–Fe pairs at 2.39 Å and half at 4.13 Å (0.7 μB on Cr)", "energy_meV_per_magnetic_atom": 49}]}, "structure": {"cell": {"a": 4.75, "c": 11.647}, "sites": [["W", "6c", 0, 0, 0.3731], ["Cr", "3a", 0, 0, 0], ["Fe", "9d", 0.5, 0, 0.5]], "relaxed_in": "r²SCAN", "starting_structure": "a calculated one from the Alexandria database"}, "ground_state": {"method": "r²SCAN", "program": "dft", "energy_above_hull_meV_per_atom": 196}, "notes_on_the_results": {"notes": ["By their coarse meshes of k-points, the list's energies can be several meV off.", "Spins are parallel out to 2.37 Å, and opposed in half of the Fe–Fe pairs at 4.12 Å and in half at 4.75 Å. The spins form alternating (001) layers, 3.9 Å apart.", "This is the lowest state found from 15 collinear starts. The list's distances and energies, per Fe, are from rougher runs with fewer k-points, on the structure relaxed from parallel spins. With the two compared states relaxed and with the full k-points, this state lies 13.5 meV per Fe below the state that parallel spins led to. Some spins of a parallel start turned over by themselves, so there is no relaxed parallel state to compare with. The list leaves out further states, from +64 up."]}}